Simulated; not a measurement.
{"formula": "K2NpSnO6", "space_group": "Fm-3m", "property": "relaxed structure and formation energy", "method": {"name": "r²SCAN", "program": "dft", "known_error": "On compounds of Pa to Cm in our tests, with or without rVV10, it missed over 50 measured formation enthalpies by 0.07 to 0.08 eV per atom and 147 volumes by 2.2% on average."}, "notes": ["A learned potential took the relaxation's first steps, and DFT finished it. No distortion of lower symmetry was looked for, except any that an order of spins or orbitals brings, so the crystal may be unstable against one.", "The values with spin–orbit coupling rest on a further run, with no atom moved and the spins started along c. All the others leave it out. With Pa to Cm we haven't tested the coupling's effect on the formation energy against measurement, and it can differ much between functionals and between programs.", "The hull is built from a list of measured and predicted phases of these elements, in the same method. Most of those were relaxed by a learned potential and then loosely by DFT, which in a few left the potential's cell as it was.", "In our tests the cohesive energies of Th to Cm missed by up to 1 eV per atom.", "The formation energy is relative to bcc K, α-Np, grey Sn and O₂ molecules.", "Our list of phases has no other structure of this formula, so none was compared.", "A partly filled 5f shell has several states in r²SCAN, and a calculation can end in one that is up to 0.1 eV per atom above the lowest, with another gap and another ranking of the magnetic orders.", "The moments on neptunium are the spins alone, without the orbital moment, which opposes the spin and is usually as large or larger. The real moments on neptunium, and their order, may be quite different, or they may vanish.", "Neptunium has no stable isotope, so this crystal is radioactive.", "Its gap is called direct or indirect in the zone of the magnetic cell, which is twice as large as the crystal's primitive cell and folds its bands. r²SCAN puts the filled 5f levels of neptunium too high and the empty ones too low, so the real gap may be much wider than r²SCAN's, as it was by 1.5 to 2 eV in our tests of three dioxides.", "With spin–orbit coupling a gap in r²SCAN is usually too narrow, so it needn't be nearer the real one than the gap without.", "r²SCAN can choose the wrong magnetic order, or give one to a crystal that really has none."], "structure": {"cell": {"a": 8.264}, "sites": [["K", "8c", 0.25, 0.25, 0.25], ["Np", "4a", 0, 0, 0], ["Sn", "4b", 0.5, 0.5, 0.5], ["O", "24e", 0.2496, 0, 0]], "relaxed_in": "r²SCAN", "before_relaxation": {"source": "a calculated one from the Alexandria database", "space_group": "Fm-3m", "cell": {"a": 8.367}, "sites": [["K", "8c", 0.25, 0.25, 0.25], ["Np", "4a", 0, 0, 0], ["Sn", "4b", 0.5, 0.5, 0.5], ["O", "24e", 0.2485, 0, 0]]}}, "values": {"formation_energy_eV_per_atom": -2.45, "energy_above_hull_meV_per_atom": 16, "cohesive_energy_eV_per_atom": 5.09, "band_gap_eV": 1.96, "gap_is_direct": true, "least_direct_gap_eV": 1.96, "density_g_per_cm3": 6.24, "volume_Å3_per_atom": 14.11, "magnetic_order": "antiferromagnetic", "kind_of_order_is_decided_in_this_method": true, "net_moment_μB_per_formula_unit": 0.0, "formation_energy_with_spin_orbit_eV_per_atom": -2.476, "band_gap_with_spin_orbit_eV": 1.78, "dimensions_of_bonding": 3, "is_polar": false, "nearest_neighbours_Å": {"Np–O": 2.06, "Sn–O": 2.07, "K–O": 2.92}, "neighbours": {"K": "12 O at 2.92 Å [KO₁₂ cuboctahedron]", "Np": "6 O at 2.06 Å [NpO₆ octahedron]", "Sn": "6 O at 2.07 Å [SnO₆ octahedron]", "O": "1 Np at 2.06 Å, 1 Sn at 2.07 Å and 4 K at 2.92 Å"}, "shortest_distances_of_other_pairs_Å": {"K–Np": 3.58, "K–Sn": 3.58}, "lowest_mixture_of_other_formulas": [{"formula": "K2NpO4", "space_group": "I4/mmm", "share_of_atoms": 0.7, "formation_energy_eV_per_atom": -2.722, "structure_is_from": "the Materials Project"}, {"formula": "SnO2", "space_group": "P4_2/mnm", "share_of_atoms": 0.3, "formation_energy_eV_per_atom": -1.869, "structure_is_from": "the Materials Project"}], "energy_above_that_mixture_meV_per_atom": 16}, "notes_on_the_results": {"notes": ["Through its 6 O, Np shares corners with 6 Sn. Through its 6 O, Sn shares corners with 6 Np. That count leaves out K."]}, "run_times": {"relaxation_and_ground_state": ["The learned potential PET-OMat, first guess at the structure, which DFT may not use (10 atoms): 7 s on 4 vCPUs (AMD EPYC).", "r²SCAN single point, 8 runs: from 5 s (10 atoms, 4×4×4 k-mesh, light settings) to 29 s (10 atoms, 7×7×7 k-mesh, spin-polarised) on 4 vCPUs (Intel Xeon), summing to 2.3 min.", "r²SCAN single point, 3 runs (20 atoms, spin-polarised): from 11 s (32 k-points, light settings) to 35 s (216 k-points) on 16 vCPUs (Intel Xeon), summing to 67 s.", "r²SCAN relaxation (10 atoms, 4×4×4 k-mesh, spin-polarised, 4 steps): 28 s on 4 vCPUs (Intel Xeon).", "r²SCAN single point with band energies, 3 runs (20 atoms, 216 k-points, spin-polarised): from 47 s (bands at 35 k-points) to 56 s (bands at 66 k-points) on 16 vCPUs (Intel Xeon), summing to 2.6 min.", "r²SCAN single point with band energies (20 atoms, 36 k-points, bands at 12 k-points, spin-polarised): 61 s on 4 vCPUs (Intel Xeon).", "r²SCAN+SOC single point with band energies, 2 runs (20 atoms, 36 k-points): 2.7 min (bands at 12 k-points) and 5.5 min (with a search for the band edges over many further k-points) on 16 vCPUs (Intel Xeon).", "Together these used 3.4 vCPU-hours."]}}